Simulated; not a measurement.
{"formula": "LaYH2Cl4", "space_group": "P-6m2", "property": "relaxed structure and formation energy", "method": {"name": "r²SCAN+rVV10", "program": "dft", "known_error": "On layered crystals in our tests, it missed measured formation enthalpies by 0.08 eV per atom and volumes by 1.9% on average. Its competing phases and elements may have used any of our builds. Put on one zero, their energies agreed within 0.13 meV per atom in nine of ten, but about one magnetic run in fifty ended in another state."}, "notes": ["A learned potential took the relaxation's first steps, and DFT finished it. No distortion of lower symmetry was looked for, except any that an order of spins or orbitals brings, so the crystal may be unstable against one.", "The hull is built from a list of measured and predicted phases of these elements, in the same method. Most of those were relaxed by a learned potential and then loosely by DFT, which in a few left the potential's cell as it was.", "In our tests the cohesive energies of 22 transition metals missed by 0.4 eV per atom on average, and a compound carries its elements' errors in proportion.", "The formation energy leaves out zero-point energy, which matters with so much hydrogen.", "A label such as H1 counts that element's sites, in the structure's order.", "Our list of phases has no other structure of this formula, so none was compared.", "The gap of a halide in r²SCAN+rVV10 is typically 25 to 35% too narrow, by our tests."], "values": {"formation_energy_eV_per_atom": -2.114, "energy_above_hull_meV_per_atom": 44, "cohesive_energy_eV_per_atom": 4.43, "band_gap_eV": 4.34, "gap_is_direct": false, "least_direct_gap_eV": 4.38, "density_g_per_cm3": 3.66, "volume_Å3_per_atom": 21.1, "magnetic_order": "none", "dimensions_of_bonding": 2, "is_polar": false, "nearest_neighbours_Å": {"La–H": 2.24, "Y–H": 2.24, "Y–Cl": 2.82, "La–Cl": 2.9}, "neighbours": {"La": "3 H at 2.24 Å and 6 Cl at 2.90 Å", "Y": "3 H at 2.24 Å and 6 Cl at 2.82 Å", "H1": "3 La at 2.24 Å", "H2": "3 Y at 2.24 Å", "Cl1": "3 Y at 2.82 Å", "Cl2": "3 La at 2.90 Å"}, "shortest_distances_of_other_pairs_Å": {"La–La": 3.88, "Y–Y": 3.88}, "lowest_mixture_of_other_formulas": [{"formula": "LaCl3", "space_group": "P6_3/m", "share_of_atoms": 0.5, "formation_energy_eV_per_atom": -2.871, "structure_is_from": "the Materials Project"}, {"formula": "YH2Cl", "space_group": "R-3m", "share_of_atoms": 0.5, "formation_energy_eV_per_atom": -1.445, "structure_is_from": "OQMD"}], "energy_above_that_mixture_meV_per_atom": 44}, "structure": {"cell": {"a": 3.884, "c": 12.918}, "sites": [["La", "1a", 0, 0, 0], ["Y", "1b", 0, 0, 0.5], ["H", "1c", "1/3", "2/3", 0], ["H", "1f", "2/3", "1/3", 0.5], ["Cl", "2h", "1/3", "2/3", 0.3682], ["Cl", "2i", "2/3", "1/3", 0.1422]], "relaxed_in": "r²SCAN+rVV10", "before_relaxation": {"source": "a calculated one from the Open Quantum Materials Database", "space_group": "P-6m2", "cell": {"a": 3.896, "c": 13.288}, "sites": [["La", "1a", 0, 0, 0], ["Y", "1b", 0, 0, 0.5], ["H", "1c", "1/3", "2/3", 0], ["H", "1f", "2/3", "1/3", 0.5], ["Cl", "2h", "1/3", "2/3", 0.3714], ["Cl", "2i", "2/3", "1/3", 0.1375]]}}, "notes_on_the_results": {"notes": ["Through its 3 H and 6 Cl, La shares faces with 6 La. Through its 3 H and 6 Cl, Y shares faces with 6 Y.", "The strongest bonds, judged by their lengths, form layers, and the shortest contact between those is Cl–Cl at 3.68 Å.", "The formation energy is relative to double hcp La, hcp Y (ferromagnetic in r²SCAN+rVV10, unlike the real metal; the moments lower that metal by about 40 meV per Y atom), H₂ molecules and Cl₂ molecules.", "No moments survive from a start with parallel spins.", "The band gap is indirect, from a point near k = (0.09, 0.03, 0.5) to Γ. The least direct gap lies at Γ. Here k is in the reciprocal axes of the conventional cell."]}, "run_times": {"relaxation_and_ground_state": ["The learned potential PET-MAD, first guess at the structure, which DFT may not use (8 atoms): 13 s on 4 vCPUs (AMD EPYC).", "r²SCAN+rVV10 single point (8 atoms, 72 k-points, spin-polarised): 11 s on 4 vCPUs (Intel Xeon).", "r²SCAN+rVV10 relaxation, 2 runs (8 atoms, 72 k-points): 7 s (2 steps) and 16 s (7 steps) on 4 vCPUs (Intel Xeon).", "r²SCAN+rVV10 relaxation (8 atoms, 300 k-points, 2 steps): 5 s on 16 vCPUs (Intel Xeon).", "r²SCAN+rVV10 single point with band energies, 2 runs (8 atoms, 72 k-points): 7 s (bands at 13 k-points) and 10 s (bands at 64 k-points) on 4 vCPUs (Intel Xeon).", "Together these used 5.6 vCPU-minutes."]}}